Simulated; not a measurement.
{"formula": "AgSi2BO6", "space_group": "C2/c", "property": "lattice thermal conductivity", "of": {"temperature_K": 600}, "method": {"name": "the phonons' Boltzmann equation with three-phonon, four-phonon and isotope scattering, and wave-like tunnelling between branches, on forces from r²SCAN", "program": "The DFT code, phono3py 4.13 and FourPhonon 1.3, with our own scripts for the force constants", "known_error": "In our test of r²SCAN near 300 K on 7 crystals with such strongly damped phonons, it was typically a factor of 1.4 from the measured value, and mostly too low."}, "notes": ["The crystal is taken as perfectly ordered, and any mixing of its elements on one kind of site, as in a solid solution, would usually lower the conductivity, and greatly if their masses differ widely.", "The conductivity is a mean over directions, for the perfect lattice as it is at 0 K, whether or not that survives to this temperature.", "The force constants were fitted to the forces in 70 randomly displaced supercells, with Born charges found by perturbation theory with r²SCAN.", "The strongest bonds set the cubic forces' share, which says little of a loosely held atom.", "The carriers' medians are weighted by the heat that each mode carries, and that of the free path needn't be the product of the other two. These medians follow whichever modes still carry the heat, so more scattering can raise them.", "The carriers' speed along a direction is only its part that way, and the figures that name no direction are of the mean.", "Branches are counted from the lowest at each wavevector.", "The phonons' mesh has 350 wavevectors, and a listed mode's share of the heat is that of all its equivalent wavevectors together. The modes nearest Γ also stand for the longer waves that the mesh misses, so their shares, and those of the lowest frequencies, depend on the mesh. The four-phonon rates are sampled at random, so the lifetime and share of a mode that is scattered mostly that way can be far off.", "Tunnelling between branches is in the conductivity, and is left out of the shares of the heat and of the medians.", "An element's sites are numbered in the order in which the structure lists them.", "Wavevectors q are in the reciprocal axes of the conventional cell. After ≡ comes the shortest equivalent one.", "The remaining notes are on the crystal's structure and ground state.", "r²SCAN puts Cu's and Ag's filled d levels too high, so such a compound's gap is typically 0.8 to 1.5 eV too narrow, and can close."], "caution": "Some of these results are doubtful; see the notes after them.", "structure": {"cell": {"a": 9.721, "b": 10.216, "c": 5.421, "beta": 119.3}, "sites": [["Ag", "4e", 0, 0.1242, 0.25], ["Si", "8f", 0.204, 0.4157, 0.1004], ["B", "4e", 0, 0.7824, 0.25], ["O", "8f", 0.0841, 0.2939, 0.0065], ["O", "8f", 0.1122, 0.1304, 0.7161], ["O", "8f", 0.1766, 0.4944, 0.8195]], "relaxed_in": "r²SCAN", "starting_structure": "a calculated one from the Alexandria database"}, "values": {"conductivity_W_per_m_K": 2.7, "conductivity_by_axis_W_per_m_K": {"a": 2.6, "b": 1.8, "c": 3.6}, "principal_conductivities_W_per_m_K": [1.8, 2.5, 3.7], "isotopically_pure_conductivity_W_per_m_K": 2.7, "conductivity_in_100_nm_grains_W_per_m_K": 2.6, "conductivity_by_axis_within_one_100_nm_grain_W_per_m_K": {"a": 2.5, "b": 1.8, "c": 3.5}, "frequency_below_which_heat_is_carried_in_100_nm_grains_cm-1": {"50%": 204, "90%": 640}, "percent_of_heat_by_the_lowest_three_branches_in_100_nm_grains": 8, "lattice_thermal_diffusivity_mm2_per_s": 0.9, "isochoric_heat_capacity_MJ_per_m3_K": 2.97, "heat_carriers": {"median_free_path_nm": 1.3, "median_speed_km_per_s": 3.2, "median_lifetime_ps": 0.45, "percent_of_heat_capacity_that_carries_half_the_heat": 7.7}, "heat_carriers_along_the_best_direction": {"median_speed_km_per_s": 3.4, "median_lifetime_ps": 0.47, "percent_of_heat_capacity_that_carries_half_the_heat": 3.0}, "heat_carriers_along_the_worst_direction": {"median_speed_km_per_s": 1.8, "median_lifetime_ps": 0.41, "percent_of_heat_capacity_that_carries_half_the_heat": 3.9}, "frequency_below_which_heat_is_carried_cm-1": {"50%": 203, "90%": 636}, "percent_of_heat_by_frequency_cm-1": {"0 to 100": 15, "100 to 200": 32, "200 to 300": 24, "300 to 400": 8, "400 to 500": 7, "500 to 600": 3, "600 to 700": 3, "700 to 800": 3, "over 800": 5}, "percent_of_heat_by_branch": {"1": 5, "2": 4, "3": 2, "4": 0, "5": 1, "6": 2, "7 to 60": 86}, "modes_that_carry_the_most_heat": [{"branch": 1, "at": "q = (1/5, 0, 0)", "equivalent_wavevectors": 2, "frequency_cm-1": 25, "speed_km_per_s": 3.7, "lifetime_ps": 11, "percent_of_heat": 1.7}, {"branch": 2, "at": "q = (0, 1/5, 0)", "equivalent_wavevectors": 2, "frequency_cm-1": 30, "speed_km_per_s": 3.8, "lifetime_ps": 9.5, "percent_of_heat": 1.2}, {"branch": 3, "at": "q = (0, 1/5, 0)", "equivalent_wavevectors": 2, "frequency_cm-1": 37, "speed_km_per_s": 5.2, "lifetime_ps": 4.7, "percent_of_heat": 1.1}, {"branch": 2, "at": "q = (1/5, 0, −1/7)", "equivalent_wavevectors": 2, "frequency_cm-1": 31, "speed_km_per_s": 3.5, "lifetime_ps": 5.3, "percent_of_heat": 0.9}, {"branch": 2, "at": "q = (1/5, 0, 0)", "equivalent_wavevectors": 2, "frequency_cm-1": 34, "speed_km_per_s": 3.5, "lifetime_ps": 5.2, "percent_of_heat": 0.7}, {"branch": 1, "at": "q = (1/5, 1/5, 0)", "equivalent_wavevectors": 4, "frequency_cm-1": 31, "speed_km_per_s": 2.5, "lifetime_ps": 5.0, "percent_of_heat": 0.6}, {"branch": 7, "at": "q = (0, 0, 1/7)", "equivalent_wavevectors": 2, "frequency_cm-1": 82, "speed_km_per_s": 5.8, "lifetime_ps": 1.4, "percent_of_heat": 0.6}, {"branch": 11, "at": "q = (1/5, 1/5, −1/7)", "equivalent_wavevectors": 4, "frequency_cm-1": 139, "speed_km_per_s": 7.2, "lifetime_ps": 0.83, "percent_of_heat": 0.6}], "heat_capacity_weighted_anharmonic_linewidth_percent_of_frequency": 6.6, "that_linewidth_without_four_phonon_scattering_percent": 4.2, "cubic_forces_at_classical_thermal_displacements_percent_of_harmonic": 19, "four_phonon_percent_of_heat_carrying_phonons_scattering": 24, "tunnelling_percent_of_conductivity": 37}, "ground_state": {"method": "r²SCAN", "program": "dft", "energy_above_hull_meV_per_atom": 37, "magnetic_order": "none"}, "notes_on_the_results": {"notes": ["The direction of the lowest principal value lies along b.", "The conductivity would be 25% higher without four-phonon scattering, and 1% lower in the relaxation-time approximation.", "Our own correction for the longest sound waves, which phono3py's mesh samples poorly, gives 2% of the conductivity.", "The grains' walls are taken to scatter every phonon. The conductivity in grains includes 1.0 W/(m K) of tunnelling, which was calculated again with the walls' scattering added to the modes' widths. The values by axis within one grain include tunnelling.", "Tunnelling isn't calculated again for the mean values without four-phonon scattering and with one isotope of each element, but is held at 1.0 W/(m K).", "By the fitted force constants, the lowest optical mode at Γ is 48 cm⁻¹, moving the atoms mostly along a, with 98% of its kinetic energy on Ag; and the lowest mode of the waves that double the cell, at the zone-boundary point q = (1, 0, 0) ≡ (0, 1, 0), is 30 cm⁻¹, with 61% of its kinetic energy on O (33% on O3 and 16% on O1) and 29% on Ag. Under 40 cm⁻¹ the fit can be off by tens of cm⁻¹, and can hide a weak instability. A mode can be low because its atoms are heavy, so these shares needn't show which atom is held most loosely.", "At 600 K its phonons are strongly damped. Heat then also shifts their frequencies, which is left out, and can change the value by a third or more.", "A separate calculation of its harmonic spectrum, by frozen waves, found no imaginary mode at its own wavevectors."]}, "run_times": {"this_property": ["Drawing of randomly displaced supercells: 2 s on 4 vCPUs (Intel Xeon).", "r²SCAN single point, 68 runs: from 7 s (60 atoms, 2×2×2 k-mesh) to 20 s (100 atoms, 6 k-points) on 16 vCPUs (AMD EPYC), summing to 13 min.", "r²SCAN single point, 6 runs (60 atoms): from 7 s to 16 s (both of those: 6 k-points) on 4 vCPUs (AMD EPYC), summing to 80 s.", "r²SCAN DFPT permittivity and Born charges with their ground state (20 atoms, 45 k-points, further k-points of its own for the field's response): 20 s on 16 vCPUs (AMD EPYC).", "phono3py and FourPhonon, phonon Boltzmann transport with three-phonon scattering and randomly sampled four-phonon processes, after a fit of force constants to given forces (20 atoms, 350 three-phonon q-points): 6.2 min on 16 vCPUs (AMD EPYC).", "Together these used 5.4 vCPU-hours."]}}